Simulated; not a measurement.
{"formula": "La3YMg", "space_group": "C2/m", "property": "orbital make-up of the electronic states", "method": {"name": "r²SCAN, with Löwdin's projections of the states", "program": "our DFT code", "known_error": "In our tests on 61 crystals, our DFT code and VASP agreed within 0.05 eV on a centre and 1 point on a share nine times in ten, but another choice of orbitals often changes a share by 10 to 60% of itself, and typically moves a centre by 0.1 eV, or by 0.3 for an early metal's d and 0.7 for a metal's p."}, "notes": ["Our DFT code projects the states on free atoms' orbitals, made orthogonal by Löwdin's method, and our own script averages over energy, so counts and shares are approximate.", "The remaining notes are on the crystal's structure and ground state.", "r²SCAN can give a metal moments that are too large, or that the real one lacks, and can choose the wrong order."], "caution": "Some of these results are doubtful; see the notes after them.", "values": {"filled_shells": null, "shares_at_the_fermi_level_percent": null}, "structure": {"cell": {"a": 11.82, "b": 5.51, "c": 10.666, "beta": 96.8}, "sites": [["La", "4i", 0.088, 0, 0.3763], ["La", "4i", 0.1548, 0, 0.0511], ["La", "4i", 0.2305, 0, 0.7236], ["Y", "4i", 0.4674, 0, 0.1592], ["Mg", "4i", 0.3802, 0, 0.4424]], "relaxed_in": "r²SCAN", "starting_structure": "a calculated one from the Alexandria database"}, "ground_state": {"method": "r²SCAN", "program": "our DFT code", "energy_above_hull_meV_per_atom": 46, "magnetic_order": "ferromagnetic"}, "notes_on_the_results": {"notes": ["A run for this analysis departs from the ground state's: a moment differs by 0.22 μB. So one of the two isn't converged, or they are in different states. For that reason its figures, which follow, don't count as the crystal's values. Filled states per atom, of the shells that this analysis covers, with their centre, and in brackets their mean energies around the 10% and the 90% mark: La 5d, 2.5 electrons at −0.91 eV (−2.16 to −0.17); La 4f, 0.1 electrons at −0.51 eV (−1.44 to −0.06); Y 4d, 1.8 electrons at −0.76 eV (−1.71 to −0.14). Energies are from the Fermi level, and states are counted down to −12 eV, or −17 for La 5d and Y 4d. A shell may have gaps between its marks, and a little weight in a distant band can pull either one far out. The d shells of La and Y are wide enough to take in part of their neighbours' states, so their counts can be too high. The f shell of La is empty in the free atom, so what is counted in it is mixed in from other states, and depends much on the projection.", "A run for this analysis departs from the ground state's: a moment differs by 0.22 μB. So one of the two isn't converged, or they are in different states. For that reason its figures, which follow, don't count as the crystal's values. States at the Fermi level, per eV and per atom of each element: La 5d 1.100, La 4f 0.115 and Y 4d 1.033. So the states there are 61% La 5d, 6% La 4f, 19% Y 4d and 14% in other orbitals. The d shells of La and Y are wide enough to take in part of their neighbours' states, so their shares can be too high. The f shell of La is empty in the free atom, so its share depends much on the projection. All the states, of both spins, per eV and atom: 1.088 at the Fermi level. Below it they average 1.390 over 0.3 eV and 1.272 over 1.5 eV, and above it 1.353 and 1.474. Within 1.5 eV of the Fermi level, and averaged over about 0.1 eV, that density is highest (2.03) at the upper end of that range. It is lowest (0.81) at the lower end of that range."]}, "run_times": {"this_property": ["Our DFT code, r²SCAN single point with density of states, 4 runs (10 atoms, 1,183-point k-mesh for the density of states, spin-polarised): from 2.1 min (196 k-points) to 3.8 min (605 k-points) on 16 vCPUs (AMD EPYC), summing to 12 min."]}}